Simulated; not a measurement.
{"material": "amorphous Ni₆₄B₃₆", "nominal_atomic_percent": {"B": 36.0, "Ni": 64.0}, "how_its_cells_were_made": "The learned potential PET-MAD-S 1.6 cooled 6 melts of about 100 atoms (starting temperature 2300 to 2600 K) at 63 to 72 K/ps, with its pressure corrected to DFT's, to 45% of their starting temperature, and then to 300 K in a few ps. VASP, in r²SCAN at one k-point, without spin, then relaxed each glass's atoms and volume at 0 K. So fast a quench leaves more disorder than a real glass has, and the composition may really crystallise or unmix.", "cell": "Number 1 of 6. One cell's values scatter about the glass's.", "atoms_in_the_cell": {"B": 36, "Ni": 64}, "structure": {"method": "A learned potential's quench, relaxed in r²SCAN by VASP.", "cubic_cell_side_angstrom": 9.573, "positions_angstrom": {"B": [[9.49, 8.54, 7.26], [3.56, 0.2, 3.52], [2.52, 7.99, 0.48], [0.58, 8.03, 3.52], [8.05, 7.97, 0.76], [0.32, 1.1, 5.25], [3.29, 6.16, 3.05], [7.46, 5.85, 3.19], [6.55, 0.91, 0.0], [2.58, 3.68, 6.08], [5.32, 8.47, 5.45], [4.13, 4.71, 0.14], [1.87, 4.03, 7.8], [3.48, 0.08, 7.59], [8.62, 2.27, 2.12], [5.78, 3.48, 3.7], [4.0, 6.56, 7.54], [0.48, 0.25, 8.59], [1.03, 5.73, 8.13], [1.19, 6.62, 0.56], [8.77, 3.84, 1.28], [3.73, 6.03, 4.77], [3.75, 1.62, 1.13], [8.28, 2.69, 7.71], [0.05, 2.48, 4.21], [1.37, 7.99, 6.01], [5.51, 7.88, 2.37], [7.78, 8.6, 6.8], [2.8, 2.89, 2.24], [7.08, 7.32, 8.89], [0.87, 5.1, 3.41], [8.47, 5.03, 5.87], [5.09, 2.65, 7.32], [5.74, 5.01, 0.78], [7.63, 9.46, 3.68], [3.9, 2.53, 5.64]], "Ni": [[0.43, 8.61, 0.82], [3.97, 8.13, 8.78], [6.67, 4.02, 7.19], [8.63, 4.06, 3.55], [8.08, 9.2, 8.78], [7.29, 1.93, 3.55], [7.75, 0.41, 1.61], [1.52, 7.83, 8.22], [0.77, 4.28, 5.28], [4.03, 4.32, 7.7], [0.7, 2.34, 8.17], [2.12, 7.69, 2.34], [5.25, 5.65, 3.32], [6.03, 8.61, 0.48], [9.08, 8.71, 5.16], [0.91, 3.22, 2.45], [2.2, 5.22, 1.72], [8.99, 6.3, 4.34], [2.01, 2.1, 4.79], [2.78, 5.94, 9.03], [4.43, 3.89, 1.94], [9.01, 6.71, 9.02], [6.65, 7.55, 4.16], [7.42, 6.49, 7.05], [4.11, 7.85, 3.89], [1.81, 6.65, 4.46], [5.62, 0.06, 3.38], [3.08, 2.11, 7.39], [5.89, 8.55, 7.39], [5.55, 6.1, 8.67], [6.85, 4.94, 4.89], [7.83, 2.44, 0.09], [9.26, 5.75, 1.84], [5.23, 6.52, 6.01], [2.36, 0.42, 9.35], [5.53, 3.28, 9.27], [5.89, 2.39, 5.46], [5.69, 1.73, 1.6], [8.83, 0.87, 6.89], [3.34, 8.03, 6.36], [6.86, 4.04, 2.06], [6.68, 1.5, 7.67], [2.21, 1.02, 2.32], [2.81, 3.11, 0.14], [1.9, 9.19, 4.44], [8.44, 7.95, 2.68], [6.79, 6.55, 1.48], [0.37, 1.5, 0.76], [0.16, 6.59, 6.58], [2.47, 5.69, 6.53], [0.68, 4.4, 0.05], [7.61, 4.81, 9.4], [4.28, 6.61, 1.31], [4.19, 2.16, 3.62], [8.31, 2.88, 5.7], [6.83, 0.2, 5.48], [1.59, 0.29, 6.78], [2.73, 4.32, 3.86], [4.65, 1.03, 8.95], [3.97, 9.18, 1.56], [4.59, 4.34, 5.34], [9.52, 0.65, 3.23], [4.12, 0.55, 5.51], [9.21, 4.41, 7.51]]}}, "density": {"method": "The volume that VASP's r²SCAN gave after the learned potential's quench.", "known_error": "Against 31 measured amorphous metals it was 3% high on average, and its root-mean-square error in a change was 9%.", "g_per_cm3": 7.85}, "resistivity": {"method": "Calculated by the Kubo–Greenwood formula, in r²SCAN without spin, by our plane-wave PAW DFT code, at 500 eV on a shifted 3×3×3 mesh. The formula's delta function is broadened to a half-width of 0.1 eV at 1/e of its height. The conductivity is averaged over the axes. The structure is VASP's relaxed one, with no thermal motion, so the temperature enters only by the Fermi function. Spin–orbit coupling, localisation beyond the cell, and a real sample's impurities, voids and surfaces are left out.", "known_error": "It narrowly missed our bar on 93 measured amorphous metals with under 40% of Mn, Fe and Co. It was about 10% low on average, and the root-mean-square error of the logarithm was 26% (32% among films), against 53% for one constant. By a split made afterwards, the 71 that are based on transition metals give 21% against 28%, with 83% of clearly different pairs in the right order, where our bar is 85%. All ten that measure over 300 µΩ cm came out at 0.4 to 0.7 of that. Only one of the 93 held nitrogen, and none was a boride or phosphide of an early transition metal.", "at_300_k_microohm_cm": 144.0, "at_other_broadenings_microohm_cm": {"0.05 eV": 171.0, "0.2 eV": 135.0, "0.4 eV": 141.0}, "notes_on_the_results": {"cautions": ["Among the checked alloys that were calculated at 100 to 200 µΩ cm, one constant did as well as this method (22%), so a small difference from another such alloy may not be real."]}}, "density_of_states": {"method": "Our sums over the same levels, in r²SCAN without spin, by our plane-wave PAW DFT code, each broadened by exp(−x²/s²) with s = 0.15 eV, and counting both spins.", "known_error": "It wasn't checked against measurements. A measured Sommerfeld coefficient is larger than the bare one, by the electrons' coupling to vibrations and spins.", "at_the_fermi_level_per_ev_and_atom": 0.45}, "run_times": ["r²SCAN ground state and Kubo–Greenwood sums in our DFT code (100 atoms): 133 s on 16 vCPUs (AMD EPYC)."]}